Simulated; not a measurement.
{"formula": "BaNiPdGe2", "space_group": "I-4m2", "property": "orbital make-up of the electronic states", "method": {"name": "r²SCAN, with Löwdin's projections of the states", "program": "our DFT code", "known_error": "In our tests on 61 crystals, our DFT code and VASP agreed within 0.05 eV on a centre and 1 point on a share nine times in ten, but another choice of orbitals often changes a share by 10 to 60% of itself, and typically moves a centre by 0.1 eV, or by 0.3 for an early metal's d and 0.7 for a metal's p."}, "notes": ["Our DFT code projects the states on free atoms' orbitals, made orthogonal by Löwdin's method, and our own script averages over energy, so counts and shares are approximate.", "A shell's centre is the mean energy of the middle 80% of its filled states, over all its element's atoms, and its marks are the means around their 10% and 90% points. Its count includes its share of the bonds, so a formally empty shell has one too.", "Energies are from the Fermi level, and states are counted down to −12 eV, or −17 for Ba 5p, Ge 4s and Ge 4p. A shell may have gaps between its marks, so its centre is a mean and needn't be a level. Weight in a distant band can pull a mark far out, and the centre too.", "Densities of states are of both spins, and are converged to about 5%, except beside narrow peaks and in dips. Those at the Fermi level are averaged over about 0.1 eV, so beside a steep edge they take in its tail.", "The rest of the states lies in shells that aren't named, such as most elements' outer s, or in no orbital, as between the atoms. Most metals' empty p shells aren't projected on, so their neighbours' counts and shares take in part of that weight.", "The empty d shell of Ba is projected on for the shares, and not for the counts.", "The d shell of Ba is wide enough to take in part of the neighbours' states, so its weight at the Fermi level can be too high.", "These states are calculated without spin–orbit coupling, which would split Ba 5p."], "values": {"filled_shells": {"Ba 5p": {"electrons_per_atom": 6.0, "centre_eV": -13.7, "lower_mark_eV": -13.9, "upper_mark_eV": -13.0}, "Ni 3d": {"electrons_per_atom": 8.9, "centre_eV": -1.87, "lower_mark_eV": -2.9, "upper_mark_eV": -0.8}, "Pd 4d": {"electrons_per_atom": 9.3, "centre_eV": -3.85, "lower_mark_eV": -5.3, "upper_mark_eV": -2.0}, "Ge 4s": {"electrons_per_atom": 1.6, "centre_eV": -8.7, "lower_mark_eV": -9.9, "upper_mark_eV": -3.5}, "Ge 4p": {"electrons_per_atom": 3.2, "centre_eV": -2.89, "lower_mark_eV": -5.3, "upper_mark_eV": -0.6}}, "states_at_the_fermi_level_per_eV_per_atom": 0.55, "mean_states_per_eV_per_atom_in_ranges_from_the_fermi_level": {"−1.5 to 0 eV": 0.6, "−0.3 to 0 eV": 0.55, "0 to 0.3 eV": 0.6, "0 to 1.5 eV": 0.51}, "shares_at_the_fermi_level_percent": {"Ge 4p": 38, "Ni 3d": 25, "Ba 5d": 15, "Pd 4d": 10, "Ge 4s": 4, "the rest": 8}, "states_at_the_fermi_level_per_eV_per_atom_of_its_element": {"Ba 5d": 0.41, "Ni 3d": 0.7, "Pd 4d": 0.28, "Ge 4s": 0.05, "Ge 4p": 0.52}}, "structure": {"cell": {"a": 4.321, "c": 11.483}, "sites": [["Ba", "2a", 0, 0, 0], ["Ni", "2c", 0, 0.5, 0.25], ["Pd", "2d", 0, 0.5, 0.75], ["Ge", "4e", 0, 0, 0.3463]], "relaxed_in": "r²SCAN", "starting_structure": "a calculated one from the Alexandria database"}, "ground_state": {"method": "r²SCAN", "program": "our DFT code", "energy_above_hull_meV_per_atom": 63, "magnetic_order": "none"}, "notes_on_the_results": {"notes": ["Within 1.5 eV of the Fermi level the density of states, per eV and atom and averaged over about 0.1 eV, is highest (1.08) at the lower end of that range. Within 1.5 eV of the Fermi level it is lowest (0.40) at the upper end of that range."]}, "run_times": {"this_property": ["Our DFT code, r²SCAN single point with density of states, 2 runs (5 atoms, 9×9×9 k-mesh, 16×16×16 k-mesh for the density of states): 67 to 73 s each on 4 vCPUs.", "Of these, the runs added for the analysis of the shells (methods run: r²SCAN) used 4.5 vCPU-minutes.", "Of these, the runs added for the analysis of the Fermi level (methods run: r²SCAN) used 4.9 vCPU-minutes.", "A calculation may also rest on runs that weren't added for it."]}}